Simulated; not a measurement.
{"material": "amorphous Ge₂₇Se₇₃", "family": "chalcogenide glasses", "design": {"Ge": 27, "As": 0, "Sb": 0, "Si": 0, "Ga": 0, "chalcogens": {"Se": 100}}, "nominal_atomic_percent": {"Ge": 27, "Se": 73.0}, "method": "A learned potential (a NEP fitted to r²SCAN-D3) cooled 16 melts of about 400 atoms from 1400 K at 0.5 K/ps in LAMMPS. The melts were cooled under 0.1 GPa, which was then released. The densities and neighbours are the potential's, at 300 K, over the 16 that stayed amorphous. The mean coordination counts an atom's neighbours, which lie within 1.18 times the sum of the covalent radii. The neighbours are counted in the same way. The rest are means over small cells, which the potential quenched faster. r²SCAN-D3 in the DFT code relaxed the atoms without spin, in a cell whose volume the potential had set, and HSE06 was run on the result. A gap lies between a cell's highest filled and lowest empty levels at Γ. The gap without tail states leaves about four orbitals per hundred atoms out of each band. The formation energy is from the elements' crystals, with no correction. The quench is many orders of magnitude faster than any real melt's, and the glass has no hydrogen or pores, so a deposited film may be denser or lighter. This composition may crystallise or unmix when it is really melted. In tests r²SCAN-D3 lowered the potential's resting cells by 20 to 75 meV/atom, so the potential's structures are approximate.", "check_against_measurements": {"summary": "This method's density was compared with 44 bulk chalcogenide glasses. It was 5% low on average and 12% low at worst, and a change between any two was off by 4.4% (root mean square). Between like glasses of one series it did no better than keeping the volume of an atom constant. The error follows the composition, for a reason that is unchecked. Ge–As–Se glasses with at most 25% Ge and at least 60% Se were 6 to 10% too light and GeS₂ 12%, while selenides with 33 to 40% Ge were within 2%, glasses with Ga within about 3%, and tellurides 0 to 5% too light. The number density is the same quantity over the known mean mass, so it has the same errors. No deposited film was compared, and nor was any gap, formation energy or coordination number.", "properties": {"density": {"bar": "met", "least_change_taken_as_resolved": "13%"}, "number density": {"bar": "met", "least_change_taken_as_resolved": "13%"}}}, "density_g_per_cm3": {"mean": 3.868, "standard_error": 0.013}, "atoms_per_nm3": {"mean": 30.149, "standard_error": 0.105}, "mean_coordination": {"mean": 2.543, "standard_error": 0.001}, "formation_energy_ev_per_atom": {"mean": -0.143, "standard_error": 0.004}, "r2scan_gap_ev": {"mean": 0.902, "standard_error": 0.242}, "r2scan_gap_without_tail_states_ev": {"mean": 1.769, "standard_error": 0.059}, "hse06_gap_ev": {"mean": 1.324, "standard_error": 0.313}, "hse06_gap_without_tail_states_ev": {"mean": 2.354, "standard_error": 0.071}, "each_glass_density_g_per_cm3": [3.927, 3.883, 3.894, 3.744, 3.895, 3.846, 3.947, 3.767, 3.874, 3.885, 3.878, 3.824, 3.863, 3.912, 3.843, 3.904], "neighbours": {"Ge": {"Ge": {"number": 0.002, "distance_angstrom": 2.46}, "Se": {"number": 3.992, "distance_angstrom": 2.39}}, "Se": {"Ge": {"number": 1.476, "distance_angstrom": 2.39}, "Se": {"number": 0.53, "distance_angstrom": 2.368}}}, "small_cells": {"asked": 6, "relaxed": 6, "with_hse06": 6, "whose_relaxation_ended_early": 0, "with_crystalline_order": 0}, "run_times": ["a learned potential's quench at 0.5 K/ps in LAMMPS, 4 melts to a run, 4 runs (400 atoms): 6,623 to 6,676 s each on 4 vCPUs (AMD EPYC).", "a learned potential's quench of 6 small cells in LAMMPS (81 atoms): 194 s on 4 vCPUs (AMD EPYC).", "r²SCAN-D3 relaxation, 6 runs (79 to 81 atoms): 305 to 1,055 s each on 16 vCPUs (Intel Xeon).", "r²SCAN-D3 single point, 6 runs (79 to 81 atoms): 25 to 58 s each on 16 vCPUs (Intel Xeon).", "HSE06 single point, 6 runs (79 to 81 atoms): 288 to 907 s each on 16 vCPUs (Intel Xeon)."]}